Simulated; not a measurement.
{"formula": "SrPaMo2O8", "space_group": "I-4", "property": "Bader charges", "method": {"name": "r²SCAN+U (U = 2.7 eV on Mo), with Bader's analysis of the density", "program": "our DFT code", "known_error": "In our tests on over 100 crystals, our DFT code's and VASP's mean charges of an element differed by 0.01 e in the median, and by about 0.3 e at most, in perchlorates, where our DFT code's match a calculation with all the electrons."}, "notes": ["Sites are numbered by element in the order of the structure's list, and are given only where an element's atoms differ by 0.05 e or more.", "A Bader charge is not an oxidation state: in a salt it's usually smaller, and in an alloy it also counts how the atoms share the space.", "Our own script averages the atoms' charges, and gives any maximum of the density on a bond between two like atoms of a non-metal or metalloid to those atoms.", "The values leave out spin–orbit coupling.", "The remaining notes are on the crystal's structure and ground state.", "Few compounds of Pa have been made, so a missing competing phase is likelier than usual.", "The gap in r²SCAN+U may be too narrow, but a U on Mo or W can also open a gap in a crystal that is really a metal.", "r²SCAN+U can choose the wrong magnetic order, or give one to a crystal that really has none."], "structure": {"cell": {"a": 5.29, "c": 11.297}, "sites": [["Sr", "2a", 0, 0, 0], ["Pa", "2c", 0, 0.5, 0.25], ["Mo", "2b", 0, 0, 0.5], ["Mo", "2d", 0, 0.5, 0.75], ["O", "8g", 0.1639, 0.2455, 0.4123], ["O", "8g", 0.1972, 0.7592, 0.8274]], "relaxed_in": "r²SCAN+U (U = 2.7 eV on Mo)", "starting_structure": "a calculated one from the Alexandria database"}, "values": {"mean_charges_e": {"Sr": 1.64, "Pa": 3.01, "Mo": 2.45, "O": -1.19}, "charges_of_unlike_sites_e": {"Mo1": 2.57, "Mo2": 2.32}, "mean_basin_volumes_Å3": {"Sr": 14.7, "Pa": 15.2, "Mo": 11.4, "O": 13.2}}, "ground_state": {"method": "r²SCAN+U", "program": "our DFT code", "energy_above_hull_meV_per_atom": 177, "magnetic_order": "ferromagnetic"}, "run_times": {"this_property": ["Our DFT code, r²SCAN+U single point with Bader charges (12 atoms, 256 k-points, spin-polarised): 65 s on 4 vCPUs (AMD EPYC)."]}}